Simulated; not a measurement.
{"formula": "NbTe4", "space_group": "P4/mcc", "property": "vacancy", "of": {"defect": "Te vacancy", "charge": 0}, "method": {"name": "r²SCAN+rVV10 supercell, relaxed in a fixed cell", "program": "dft", "known_error": "In 25 pure metals the vacancy's energy was 0.3 eV from the measured one on average and up to 1.1 eV off; no alloy or metallic compound was checked, and of magnetic compounds only two oxides, whose O vacancies were 0.3 and 0.9 eV too high."}, "notes": ["The values leave out spin–orbit coupling.", "The remaining notes are on the crystal's structure and ground state.", "A real form can lie above another if it is made at high pressure or temperature. DFT can also misrank two forms, as r²SCAN puts rutile above anatase, and hcp Co above bcc."], "structure": {"cell": {"a": 6.54, "c": 6.884}, "sites": [["Nb", "2a", 0, 0, 0.25], ["Te", "8m", 0.1424, 0.3258, 0]], "relaxed_in": "r²SCAN+rVV10", "starting_structure": "a calculated one from the Materials Project"}, "values": {"formation_energy_with_its_atom_put_in_its_element_eV": null, "element_as": null, "change_of_net_moment_muB": null}, "ground_state": {"method": "r²SCAN+rVV10", "program": "dft", "energy_above_hull_meV_per_atom": 18, "magnetic_order": "none"}, "notes_on_the_results": {"notes": ["Its energy isn't settled. The crystal itself has a lower form, into which the defect lets it relax. With the atom put back, the supercell of 50 atoms relaxes to 12 meV per atom under the crystal, or 0.59 eV in all. There Nb has moved furthest, by 0.30 Å, and to within 0.1 Å the space group is P-1. In a supercell of 50 atoms that repeats every 9.5 Å, the calculation gave 0.75 eV for the vacancy, against trigonal Te (space group P3_121). The vacancy is set against the supercell relaxed without it, which lies 0.59 eV under the undistorted crystal. A lone vacancy's energy in this crystal may be very different, so nothing here counts as a value. A learned potential (PET-OMat) gave DFT its first guess.", "The remaining notes are on the crystal's structure and ground state.", "The crystal lies 18 meV per atom above another structure of this formula, one from the Materials Project in space group P4/ncc."]}, "run_times": {"this_property": ["The learned potential PET-OMat, relaxations of a supercell with a vacancy (49 atoms, 1 defect position): 41 s on 16 vCPUs (AMD EPYC).", "r²SCAN+rVV10 relaxation in a fixed cell, 3 runs (12 k-points): from 78 s (50 atoms, 6 steps) to 90 s (49 atoms, 8 steps) on 16 vCPUs (AMD EPYC), summing to 4.2 min.", "r²SCAN+rVV10 single point, 8 runs: from 35 s (49 atoms, 12 k-points) to 4.0 min (49 atoms, 112 k-points) on 16 vCPUs (AMD EPYC), summing to 15 min.", "r²SCAN+rVV10 single point (10 atoms, 60 k-points): 8 s on 4 vCPUs (AMD EPYC).", "Together these used 5.3 vCPU-hours.", "Its runs, timed or not, include those on the perfect crystal, but not any shared ones behind its element's energy."]}}